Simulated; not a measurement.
{"pair": "N–Se", "atomic_numbers": [7, 34], "series": ["Short-range repulsion between N and another atom", "Short-range repulsion between Se and another atom"], "about": "The energy of two neutral atoms as they're pushed together, over that of the separate atoms in the same method. It sets how an ion scatters and slows in plasma etching, sputtering and implantation. Each value is that of the lowest electronic state found with the nuclei at rest. A real collision can be too fast to stay in that state, and can eject electrons, and in a solid the neighbours change the last few eV.", "method": "All-electron calculations in PySCF, spin-unrestricted, with scalar relativity (spin-free X2C), Gaussian nuclei, density fitting and no spin–orbit coupling. The basis is Dyall's uncontracted all-electron triple-zeta one, to which we added even-tempered diffuse functions, and d and f functions in its gaps. It has no counterpoise correction. Of the functionals, r²SCAN is the main one, and only ωB97M-V has a term for dispersion.", "search": "At each distance r²SCAN searched the spins and the numbers of filled σ, π, δ and φ orbitals, in the like double-zeta basis, with real orbitals and the symmetry C2v. It moved one electron at a time, tried the neighbouring distances' configurations and orbitals, and tried opposite spins on the two atoms. The other methods ranked up to twelve of its configurations within 2 eV of its lowest, in that basis. Its own lowest few and each of theirs were then run in the triple-zeta basis, where each method gives its lowest. They all start from r²SCAN's orbitals, so they can miss a state that it puts higher or lacks, as where Hartree–Fock would part the two spins further, or slide into another of the same symmetry. No solution's stability was tested, so one may be a saddle point, and too high. For each free atom, up to eight within 2 eV were run in every method. A d-block atom was also run from every high-spin filling of its s and d orbitals, and of their hybrids. Under about 100 eV, Hartree–Fock then made a like search of its own for the pair, and gives the lower of its two results. MP2 and CCSD(T) weren't run on that search's states.", "correlated_methods": "CCSD(T) is unrestricted MP2 in the triple-zeta basis, plus the difference between CCSD(T) and MP2 in the double-zeta one, without its highest empty orbitals. For the pair it's the lowest over the configurations that are lowest in r²SCAN, ωB97M-V or MP2. A run with an amplitude over 0.6 has broken down, and isn't counted, for the pair or for an atom. CCSD(T) also needs the same Hartree–Fock determinant in both bases. So under 100 eV it isn't given where a jump in the difference between their MP2 correlation energies suggests otherwise, as at about 0.2% of points. MP2 and CCSD(T) correlate the outer 31 of the 41 electrons, and are given only at distances where a gap still lies between those and the rest. In MP2 tests of four heavy pairs that freeze shallow shells, that raised the repulsion by up to 4% at 20 to 110 eV, and by up to 16% at a few eV.", "formulas": "ZBL, Kr–C and Molière aren't calculations of this pair. They're the general screened Coulomb formulas that simulators of sputtering and implantation use, with the last two on Firsov's screening length, as in SDTrimSP's manual (Mutzke et al., report IPP 2019-02).", "numerical_checks": "A sample of 89 pairs was searched again, about twice as widely. Atoms with open d shells are the hardest to search, and there is one such atom in 39 of those pairs, and two in 14. Of the sample's 1845 distances, the second search was over 0.05 eV lower at 5 (at worst by 0.08 eV, for Mg–La at 2.2 Å, or 4% of its energy of 2.11 eV), and the first at 4 (at worst by 0.12 eV, for Br–Zr at 2 Å, or 7.1% of its energy of -1.67 eV). At 24 test geometries of 12 pairs, a much finer grid, exact integrals on the same density, and dropping fewer nearly dependent functions each moved r²SCAN's repulsion by at most 0.004 eV, and at most 0.7%.", "lab_check": "This sort of pair hasn't been checked against measurements, which we have only for pairs of noble gases. Pairs of noble gases missed our check against 26 curves of 14 pairs, which were fitted to the scattering of fast beams between 1954 and 1974, and mostly come from one review (Leonas, Sov. Phys. Usp. 15, 266 (1973)). At the middles of those curves, from 0.4 to 78 eV, r²SCAN's closest approach is off by a mean 5.4% (the mark was 5%, the signed mean is +3.7% and the worst 13%), CCSD(T)'s by 5.4% and the ZBL formula's by 9.7%. In its changes between pairs, of a mean 0.61 Å, r²SCAN is off by 21% (the mark was a third), with the right sign in 219 of the 222 over 0.1 Å.", "doubts": ["Some of these results are doubtful; see the notes after them."], "free_atoms_in_r²SCAN": {"N": {"spin": 3, "highest_filled_level_eV": -8.89}, "Se": {"spin": 2, "highest_filled_level_eV": -5.98}}, "energies_eV": [{"distance_Å": 0.125, "r²SCAN": 11203.9, "LDA": 11194.7, "PBE0": 11202.5, "ωB97M-V": 11205.2, "Hartree–Fock": 11208.5, "MP2": 11205.0, "CCSD(T)": 11205.0, "ZBL": 11276.6, "Kr–C": 11351.3, "Molière": 10867.1}, {"distance_Å": 0.15, "r²SCAN": 8062.1, "LDA": 8053.8, "PBE0": 8060.8, "ωB97M-V": 8063.1, "Hartree–Fock": 8065.4, "MP2": 8062.2, "CCSD(T)": 8062.2, "ZBL": 8185.7, "Kr–C": 8247.8, "Molière": 7908.7}, {"distance_Å": 0.2, "r²SCAN": 4611.6, "LDA": 4604.1, "PBE0": 4610.5, "ωB97M-V": 4612.3, "Hartree–Fock": 4614.0, "MP2": 4610.9, "CCSD(T)": 4610.9, "ZBL": 4739.3, "Kr–C": 4811.2, "Molière": 4642.0}, {"distance_Å": 0.25, "r²SCAN": 2937.6, "LDA": 2929.9, "PBE0": 2936.7, "ωB97M-V": 2938.6, "Hartree–Fock": 2941.2, "MP2": 2937.7, "CCSD(T)": 2937.7, "ZBL": 2978.1, "Kr–C": 3059.6, "Molière": 2992.4}, {"distance_Å": 0.3, "r²SCAN": 1999.2, "LDA": 1991.6, "PBE0": 1999.4, "ωB97M-V": 2001.1, "Hartree–Fock": 2008.1, "MP2": 2001.6, "CCSD(T)": 2002.4, "ZBL": 1976.8, "Kr–C": 2057.5, "Molière": 2056.5}, {"distance_Å": 0.35, "r²SCAN": 1368.0, "LDA": 1361.6, "PBE0": 1367.5, "ωB97M-V": 1368.8, "Hartree–Fock": 1373.7, "MP2": 1368.7, "CCSD(T)": 1369.2, "ZBL": 1366.3, "Kr–C": 1439.0, "Molière": 1479.4}, {"distance_Å": 0.4, "r²SCAN": 954.8, "LDA": 949.7, "PBE0": 954.6, "ωB97M-V": 955.6, "Hartree–Fock": 959.2, "MP2": 955.3, "CCSD(T)": 955.6, "ZBL": 974.5, "Kr–C": 1036.5, "Molière": 1100.5}, {"distance_Å": 0.45, "r²SCAN": 682.9, "LDA": 678.6, "PBE0": 682.9, "ωB97M-V": 683.8, "Hartree–Fock": 686.8, "MP2": 683.2, "CCSD(T)": 683.7, "ZBL": 713.0, "Kr–C": 764.2, "Molière": 839.2}, {"distance_Å": 0.5, "r²SCAN": 500.6, "LDA": 496.7, "PBE0": 500.6, "ωB97M-V": 501.5, "Hartree–Fock": 504.1, "MP2": 500.8, "CCSD(T)": 501.3, "ZBL": 532.8, "Kr–C": 574.2, "Molière": 652.2}, {"distance_Å": 0.6, "r²SCAN": 286.5, "LDA": 283.1, "PBE0": 286.6, "ωB97M-V": 287.3, "Hartree–Fock": 290.3, "MP2": 287.2, "CCSD(T)": 287.5, "ZBL": 312.8, "Kr–C": 339.5, "Molière": 410.0}, {"distance_Å": 0.7, "r²SCAN": 173.8, "LDA": 170.9, "PBE0": 173.9, "ωB97M-V": 174.5, "Hartree–Fock": 177.8, "MP2": 174.1, "CCSD(T)": 174.7, "ZBL": 193.4, "Kr–C": 210.7, "Molière": 267.4}, {"distance_Å": 0.8, "r²SCAN": 106.4, "LDA": 103.4, "PBE0": 106.3, "ωB97M-V": 106.6, "Hartree–Fock": 110.8, "MP2": 106.2, "CCSD(T)": 106.9, "ZBL": 124.2, "Kr–C": 135.8, "Molière": 178.7}, {"distance_Å": 0.9, "r²SCAN": 62.31, "LDA": 59.63, "PBE0": 62.15, "ωB97M-V": 62.38, "Hartree–Fock": 66.34, "MP2": 62.03, "CCSD(T)": 62.72, "ZBL": 82.13, "Kr–C": 90.12, "Molière": 121.5}, {"distance_Å": 1.0, "r²SCAN": 34.42, "LDA": 32.09, "PBE0": 34.29, "ωB97M-V": 34.44, "Hartree–Fock": 38.16, "MP2": 34.17, "CCSD(T)": 34.77, "ZBL": 55.62, "Kr–C": 61.24, "Molière": 83.77}, {"distance_Å": 1.1, "r²SCAN": 17.38, "LDA": 15.31, "PBE0": 17.28, "ωB97M-V": 17.37, "Hartree–Fock": 20.94, "MP2": 17.16, "CCSD(T)": 17.69, "ZBL": 38.41, "Kr–C": 42.4, "Molière": 58.34}, {"distance_Å": 1.2, "r²SCAN": 7.271, "LDA": 5.389, "PBE0": 7.197, "ωB97M-V": 7.254, "Hartree–Fock": 10.78, "MP2": 7.083, "CCSD(T)": 7.558, "ZBL": 26.98, "Kr–C": 29.79, "Molière": 40.97}, {"distance_Å": 1.3, "r²SCAN": 1.482, "LDA": -0.278, "PBE0": 1.436, "ωB97M-V": 1.478, "Hartree–Fock": 5.022, "MP2": 1.331, "CCSD(T)": 1.752, "ZBL": 19.23, "Kr–C": 21.19, "Molière": 28.98}, {"distance_Å": 1.4, "r²SCAN": -1.654, "LDA": -3.336, "PBE0": -1.669, "ωB97M-V": -1.626, "Hartree–Fock": 1.962, "MP2": -1.628, "CCSD(T)": -1.394, "ZBL": 13.9, "Kr–C": 15.21, "Molière": 20.62}, {"distance_Å": 1.5, "r²SCAN": -3.178, "LDA": -4.813, "PBE0": -3.157, "ωB97M-V": -3.098, "Hartree–Fock": 0.439, "MP2": -2.604, "CCSD(T)": -2.89, "ZBL": 10.17, "Kr–C": 11.01, "Molière": 14.75}], "closest_approach": {"about": "The turning point of a head-on collision with that energy in the centre-of-mass frame, by interpolating each method's energies.", "values": [{"energy_eV": 1, "distance_Å": {"r²SCAN": 1.312, "LDA": 1.271, "PBE0": 1.311, "ωB97M-V": 1.312, "Hartree–Fock": 1.45, "MP2": 1.308, "CCSD(T)": 1.319, "ZBL": 2.371, "Kr–C": 2.293, "Molière": 2.343}, "formulas'_errors_in_%_of_r²SCAN's_distance": {"ZBL": 80.7, "Kr–C": 74.8, "Molière": 78.6}, "of_the_methods_but_Hartree–Fock": {"spread_in_%_of_r²SCAN's_distance": 3.6, "against_ZBL": "all stop the atoms closer together"}}, {"energy_eV": 3, "distance_Å": {"r²SCAN": 1.267, "LDA": 1.235, "PBE0": 1.266, "ωB97M-V": 1.267, "Hartree–Fock": 1.359, "MP2": 1.264, "CCSD(T)": 1.273, "ZBL": 1.929, "Kr–C": 1.921, "Molière": 1.992}, "formulas'_errors_in_%_of_r²SCAN's_distance": {"ZBL": 52.2, "Kr–C": 51.5, "Molière": 57.1}, "of_the_methods_but_Hartree–Fock": {"spread_in_%_of_r²SCAN's_distance": 3.0, "against_ZBL": "all stop the atoms closer together"}}, {"energy_eV": 10, "distance_Å": {"r²SCAN": 1.167, "LDA": 1.147, "PBE0": 1.166, "ωB97M-V": 1.167, "Hartree–Fock": 1.211, "MP2": 1.165, "CCSD(T)": 1.17, "ZBL": 1.505, "Kr–C": 1.53, "Molière": 1.618}, "formulas'_errors_in_%_of_r²SCAN's_distance": {"ZBL": 29.0, "Kr–C": 31.1, "Molière": 38.6}, "of_the_methods_but_Hartree–Fock": {"spread_in_%_of_r²SCAN's_distance": 2.0, "against_ZBL": "all stop the atoms closer together"}}, {"energy_eV": 30, "distance_Å": {"r²SCAN": 1.022, "LDA": 1.01, "PBE0": 1.021, "ωB97M-V": 1.022, "Hartree–Fock": 1.041, "MP2": 1.02, "CCSD(T)": 1.023, "ZBL": 1.17, "Kr–C": 1.198, "Molière": 1.29}, "formulas'_errors_in_%_of_r²SCAN's_distance": {"ZBL": 14.5, "Kr–C": 17.3, "Molière": 26.3}, "of_the_methods_but_Hartree–Fock": {"spread_in_%_of_r²SCAN's_distance": 1.3, "against_ZBL": "all stop the atoms closer together"}}, {"energy_eV": 100, "distance_Å": {"r²SCAN": 0.812, "LDA": 0.806, "PBE0": 0.812, "ωB97M-V": 0.812, "Hartree–Fock": 0.821, "MP2": 0.812, "CCSD(T)": 0.813, "ZBL": 0.852, "Kr–C": 0.874, "Molière": 0.952}, "formulas'_errors_in_%_of_r²SCAN's_distance": {"ZBL": 4.9, "Kr–C": 7.6, "Molière": 17.2}, "of_the_methods_but_Hartree–Fock": {"spread_in_%_of_r²SCAN's_distance": 0.8, "against_ZBL": "all stop the atoms closer together"}}, {"energy_eV": 300, "distance_Å": {"r²SCAN": 0.591, "LDA": 0.589, "PBE0": 0.591, "ωB97M-V": 0.592, "Hartree–Fock": 0.594, "MP2": 0.592, "CCSD(T)": 0.592, "ZBL": 0.608, "Kr–C": 0.625, "Molière": 0.672}, "formulas'_errors_in_%_of_r²SCAN's_distance": {"ZBL": 2.9, "Kr–C": 5.7, "Molière": 13.7}, "of_the_methods_but_Hartree–Fock": {"spread_in_%_of_r²SCAN's_distance": 0.5, "against_ZBL": "all stop the atoms closer together"}}, {"energy_eV": 1000, "distance_Å": {"r²SCAN": 0.3934, "LDA": 0.3926, "PBE0": 0.3933, "ωB97M-V": 0.3935, "Hartree–Fock": 0.394, "MP2": 0.3934, "CCSD(T)": 0.3935, "ZBL": 0.396, "Kr–C": 0.4057, "Molière": 0.4172}, "formulas'_errors_in_%_of_r²SCAN's_distance": {"ZBL": 0.7, "Kr–C": 3.1, "Molière": 6.1}, "of_the_methods_but_Hartree–Fock": {"spread_in_%_of_r²SCAN's_distance": 0.2, "against_ZBL": "all stop the atoms closer together"}}, {"energy_eV": 3000, "distance_Å": {"r²SCAN": 0.2475, "LDA": 0.2472, "PBE0": 0.2474, "ωB97M-V": 0.2475, "Hartree–Fock": 0.2476, "MP2": 0.2475, "CCSD(T)": 0.2475, "ZBL": 0.2492, "Kr–C": 0.2523, "Molière": 0.2497}, "formulas'_errors_in_%_of_r²SCAN's_distance": {"ZBL": 0.7, "Kr–C": 2.0, "Molière": 0.9}, "of_the_methods_but_Hartree–Fock": {"spread_in_%_of_r²SCAN's_distance": 0.1, "against_ZBL": "all stop the atoms closer together"}}]}, "momentum_transfer_cross_section": {"about": "The classical scattering integral of 1 − cos θ over the impact area, at that energy in the centre-of-mass frame, by our own quadrature. A calculated curve counts only where it's positive, so the pair's attraction is left out. The nuclear stopping is the energy that the moving atom loses to one at rest, integrated over the impact area, and so is that area times half its loss in a head-on collision. It's for the elements' mean masses, and leaves out electronic stopping.", "values": [{"energy_eV": 100, "area_Å²": {"r²SCAN": 2.46, "LDA": 2.42, "PBE0": 2.45, "ωB97M-V": 2.46, "Hartree–Fock": 2.5, "MP2": 2.45, "CCSD(T)": 2.46, "ZBL": 2.79, "Kr–C": 2.95, "Molière": 3.48}, "formulas'_errors_in_%_of_r²SCAN's_area": {"ZBL": 13.8, "Kr–C": 20.1, "Molière": 41.8}, "nuclear_stopping": {"N on Se": {"energy_in_the_laboratory_eV": 118, "eV_Å²": {"r²SCAN": 74.0, "ZBL": 84.2}}, "Se on N": {"energy_in_the_laboratory_eV": 664, "eV_Å²": {"r²SCAN": 417.0, "ZBL": 475.0}}}}, {"energy_eV": 300, "area_Å²": {"r²SCAN": 1.41, "LDA": 1.4, "PBE0": 1.41, "ωB97M-V": 1.42, "Hartree–Fock": 1.43, "MP2": 1.41, "CCSD(T)": 1.42, "ZBL": 1.49, "Kr–C": 1.57, "Molière": 1.85}, "formulas'_errors_in_%_of_r²SCAN's_area": {"ZBL": 5.1, "Kr–C": 11.0, "Molière": 30.8}, "nuclear_stopping": {"N on Se": {"energy_in_the_laboratory_eV": 353, "eV_Å²": {"r²SCAN": 128.0, "ZBL": 134.0}}, "Se on N": {"energy_in_the_laboratory_eV": 1991, "eV_Å²": {"r²SCAN": 720.0, "ZBL": 757.0}}}}, {"energy_eV": 1000, "area_Å²": {"r²SCAN": 0.648, "LDA": 0.645, "PBE0": 0.648, "ωB97M-V": 0.649, "Hartree–Fock": 0.65, "MP2": 0.648, "CCSD(T)": 0.649, "ZBL": 0.665, "Kr–C": 0.702, "Molière": 0.777}, "formulas'_errors_in_%_of_r²SCAN's_area": {"ZBL": 2.7, "Kr–C": 8.3, "Molière": 20.0}, "nuclear_stopping": {"N on Se": {"energy_in_the_laboratory_eV": 1177, "eV_Å²": {"r²SCAN": 195.0, "ZBL": 200.0}}, "Se on N": {"energy_in_the_laboratory_eV": 6638, "eV_Å²": {"r²SCAN": 1100.0, "ZBL": 1130.0}}}}, {"energy_eV": 3000, "area_Å²": {"r²SCAN": 0.284, "LDA": 0.283, "PBE0": 0.284, "ωB97M-V": 0.284, "Hartree–Fock": 0.284, "MP2": 0.284, "CCSD(T)": 0.284, "ZBL": 0.283, "Kr–C": 0.294, "Molière": 0.3}, "formulas'_errors_in_%_of_r²SCAN's_area": {"ZBL": -0.2, "Kr–C": 3.7, "Molière": 5.7}, "nuclear_stopping": {"N on Se": {"energy_in_the_laboratory_eV": 3532, "eV_Å²": {"r²SCAN": 256.0, "ZBL": 256.0}}, "Se on N": {"energy_in_the_laboratory_eV": 19914, "eV_Å²": {"r²SCAN": 1450.0, "ZBL": 1440.0}}}}]}, "electronic_states": {"about": "In r²SCAN. The screening is the energy as a share of the bare nuclei's repulsion. The spin is the excess of electrons with one spin over those with the other, or 2S. Where S² is well over S(S + 1), the determinant mixes several spin states, and its spin needn't be the true ground state's. Other methods' spins are given where their lowest configuration's differs. A dipole is positive if the second atom's end is. The next configuration's energy is over the lowest's, and is given only where one that was run lies within 1 eV. It has to differ in its numbers of σ, π, δ or φ electrons, or of doubly filled orbitals.", "values": [{"distance_Å": 0.125, "screening": 0.409, "electrons": "19 σ, 18 π, 4 δ", "spin": 3, "S²": 3.75, "highest_filled_level_eV": -3.26, "dipole_D": 1.05, "starts_tried": 15}, {"distance_Å": 0.15, "screening": 0.353, "electrons": "19 σ, 18 π, 4 δ", "spin": 3, "S²": 3.75, "highest_filled_level_eV": -3.21, "dipole_D": 0.8, "next_configuration_eV": 0.95, "starts_tried": 16}, {"distance_Å": 0.2, "screening": 0.269, "electrons": "19 σ, 18 π, 4 δ", "spin": 3, "S²": 3.75, "highest_filled_level_eV": -3.13, "dipole_D": 0.38, "next_configuration_eV": 0.51, "starts_tried": 16}, {"distance_Å": 0.25, "screening": 0.214, "electrons": "19 σ, 18 π, 4 δ", "spin": 3, "S²": 3.76, "highest_filled_level_eV": -3.09, "dipole_D": 0.14, "spin_in_other_methods": {"LDA": 1}, "next_configuration_eV": 0.29, "starts_tried": 20}, {"distance_Å": 0.3, "screening": 0.175, "electrons": "19 σ, 18 π, 4 δ", "spin": 3, "S²": 3.75, "highest_filled_level_eV": -2.61, "dipole_D": -3.26, "next_configuration_eV": 0.58, "starts_tried": 23}, {"distance_Å": 0.35, "screening": 0.14, "electrons": "20 σ, 17 π, 4 δ", "spin": 1, "S²": 0.77, "highest_filled_level_eV": -2.88, "dipole_D": 0.74, "next_configuration_eV": 0.42, "starts_tried": 15}, {"distance_Å": 0.4, "screening": 0.111, "electrons": "19 σ, 18 π, 4 δ", "spin": 3, "S²": 3.75, "highest_filled_level_eV": -3.28, "dipole_D": -0.69, "spin_in_other_methods": {"LDA": 1, "ωB97M-V": 1, "CCSD(T)": 1}, "next_configuration_eV": 0.2, "starts_tried": 21}, {"distance_Å": 0.45, "screening": 0.0897, "electrons": "19 σ, 18 π, 4 δ", "spin": 3, "S²": 3.75, "highest_filled_level_eV": -3.44, "dipole_D": 0.31, "starts_tried": 17}, {"distance_Å": 0.5, "screening": 0.073, "electrons": "19 σ, 18 π, 4 δ", "spin": 3, "S²": 3.75, "highest_filled_level_eV": -3.16, "dipole_D": 1.21, "next_configuration_eV": 0.62, "starts_tried": 16}, {"distance_Å": 0.6, "screening": 0.0502, "electrons": "19 σ, 18 π, 4 δ", "spin": 3, "S²": 3.75, "highest_filled_level_eV": -2.86, "dipole_D": -2.0, "next_configuration_eV": 0.38, "starts_tried": 16}, {"distance_Å": 0.7, "screening": 0.0355, "electrons": "19 σ, 18 π, 4 δ", "spin": 3, "S²": 3.75, "highest_filled_level_eV": -3.68, "dipole_D": -2.49, "starts_tried": 13}, {"distance_Å": 0.8, "screening": 0.0248, "electrons": "20 σ, 17 π, 4 δ", "spin": 1, "S²": 0.76, "highest_filled_level_eV": -3.28, "dipole_D": -0.25, "next_configuration_eV": 0.84, "starts_tried": 11}, {"distance_Å": 0.9, "screening": 0.0164, "electrons": "20 σ, 17 π, 4 δ", "spin": 1, "S²": 0.75, "highest_filled_level_eV": -3.11, "dipole_D": 0.52, "starts_tried": 9}, {"distance_Å": 1.0, "screening": 0.01, "electrons": "20 σ, 17 π, 4 δ", "spin": 1, "S²": 0.75, "highest_filled_level_eV": -3.19, "dipole_D": 1.06, "starts_tried": 6}, {"distance_Å": 1.1, "screening": 0.00558, "electrons": "20 σ, 17 π, 4 δ", "spin": 1, "S²": 0.75, "highest_filled_level_eV": -3.4, "dipole_D": 1.49, "starts_tried": 6}, {"distance_Å": 1.2, "screening": 0.00255, "electrons": "20 σ, 17 π, 4 δ", "spin": 1, "S²": 0.75, "highest_filled_level_eV": -3.7, "dipole_D": 1.82, "starts_tried": 9}, {"distance_Å": 1.3, "screening": 0.000562, "electrons": "20 σ, 17 π, 4 δ", "spin": 1, "S²": 0.76, "highest_filled_level_eV": -4.04, "dipole_D": 2.03, "starts_tried": 9}, {"distance_Å": 1.4, "screening": -0.000676, "electrons": "20 σ, 17 π, 4 δ", "spin": 1, "S²": 0.76, "highest_filled_level_eV": -4.42, "dipole_D": 2.14, "starts_tried": 9}, {"distance_Å": 1.5, "screening": -0.00139, "electrons": "20 σ, 17 π, 4 δ", "spin": 1, "S²": 0.76, "highest_filled_level_eV": -4.8, "dipole_D": 2.16, "starts_tried": 9}]}, "convergence_with_the_basis": [{"distance_Å": 0.25, "r²SCAN_eV": {"double_zeta": 2958.4, "triple_zeta": 2937.6, "quadruple_zeta": 2936.5}, "triple_over_quadruple_in_%": 0.0}, {"distance_Å": 0.6, "r²SCAN_eV": {"double_zeta": 289.3, "triple_zeta": 286.5, "quadruple_zeta": 286.2}, "triple_over_quadruple_in_%": 0.1}, {"distance_Å": 1.0, "r²SCAN_eV": {"double_zeta": 34.88, "triple_zeta": 34.42, "quadruple_zeta": 34.35}, "triple_over_quadruple_in_%": 0.2}, {"distance_Å": 1.3, "r²SCAN_eV": {"double_zeta": 1.642, "triple_zeta": 1.482, "quadruple_zeta": 1.463}, "triple_over_quadruple_in_%": 1.3}], "against_VASP": {"about": "How close VASP's PAW files can come. These are other runs than those above: r²SCAN without spin and with Fermi smearing of 0.3 eV, for the pair and its atoms, so that both codes treat spin and occupations alike. The values are free energies. VASP had its PBE-made files, a cubic box of 11 Å and the stated cutoff. Its error is against PySCF with all electrons, and includes those of its frozen cores, its overlapping spheres, its cutoff and its box, and that of PySCF's basis. The box's reached 3.5% in tests with Cs, at 3 eV. VASP's error is given as a percentage only where the all-electron repulsion is over 3 eV. A null is a run that didn't converge or finish, as VASP's may not where its spheres overlap far.", "values": [{"distance_Å": 0.7, "all_electrons_eV": 171.2, "VASP_eV": {"N and Se at 400 eV": 148.5, "N_h_GW and Se_sv_GW at 900 eV": 206.6}, "error_in_%": {"N and Se at 400 eV": -13.3, "N_h_GW and Se_sv_GW at 900 eV": 20.7}}, {"distance_Å": 0.8, "all_electrons_eV": 103.0, "VASP_eV": {"N and Se at 400 eV": 91.36, "N_h_GW and Se_sv_GW at 900 eV": 114.8}, "error_in_%": {"N and Se at 400 eV": -11.3, "N_h_GW and Se_sv_GW at 900 eV": 11.4}}, {"distance_Å": 0.9, "all_electrons_eV": 58.86, "VASP_eV": {"N and Se at 400 eV": 53.62, "N_h_GW and Se_sv_GW at 900 eV": 62.48}, "error_in_%": {"N and Se at 400 eV": -8.9, "N_h_GW and Se_sv_GW at 900 eV": 6.2}}, {"distance_Å": 1.0, "all_electrons_eV": 30.96, "VASP_eV": {"N and Se at 400 eV": 29.07, "N_h_GW and Se_sv_GW at 900 eV": 32.02}, "error_in_%": {"N and Se at 400 eV": -6.1, "N_h_GW and Se_sv_GW at 900 eV": 3.4}}, {"distance_Å": 1.1, "all_electrons_eV": 13.91, "VASP_eV": {"N and Se at 400 eV": 13.44, "N_h_GW and Se_sv_GW at 900 eV": 14.2}, "error_in_%": {"N and Se at 400 eV": -3.4, "N_h_GW and Se_sv_GW at 900 eV": 2.1}}, {"distance_Å": 1.2, "all_electrons_eV": 3.788, "VASP_eV": {"N and Se at 400 eV": 3.794, "N_h_GW and Se_sv_GW at 900 eV": 3.876}, "error_in_%": {"N and Se at 400 eV": 0.2, "N_h_GW and Se_sv_GW at 900 eV": 2.3}}, {"distance_Å": 1.3, "all_electrons_eV": -2.006, "VASP_eV": {"N and Se at 400 eV": -1.889, "N_h_GW and Se_sv_GW at 900 eV": -1.975}}, {"distance_Å": 1.4, "all_electrons_eV": -5.141, "VASP_eV": {"N and Se at 400 eV": -5.036, "N_h_GW and Se_sv_GW at 900 eV": -5.13}}, {"distance_Å": 1.5, "all_electrons_eV": -6.658, "VASP_eV": {"N and Se at 400 eV": -6.593, "N_h_GW and Se_sv_GW at 900 eV": -6.655}}, {"distance_Å": 1.6, "all_electrons_eV": -7.201, "VASP_eV": {"N and Se at 400 eV": -7.173, "N_h_GW and Se_sv_GW at 900 eV": -7.203}}, {"distance_Å": 1.8, "all_electrons_eV": -6.804, "VASP_eV": {"N and Se at 400 eV": -6.808, "N_h_GW and Se_sv_GW at 900 eV": -6.81}}]}, "notes_on_the_results": {"doubts": ["At 0.6 Å a coupled-cluster amplitude is over 0.25, so one determinant describes the pair poorly, and MP2 and CCSD(T) are less sure there."]}, "run_times": ["a free atom's levels in PySCF, in r²SCAN and then Hartree–Fock, to choose its frozen core, 2 runs (1 atoms): 2 to 7 s each on 16 vCPUs (AMD EPYC).", "all-electron runs of a free atom in PySCF: a search of its configurations in r²SCAN, and then LDA, PBE0, ωB97M-V, Hartree–Fock, MP2 and CCSD(T), 2 runs (1 atoms): 9 to 38 s each on 16 vCPUs (AMD EPYC, Intel Xeon).", "all-electron runs of the pair at each distance in PySCF: a search of its configurations in r²SCAN, and then LDA, PBE0, ωB97M-V, Hartree–Fock, MP2 and CCSD(T) (2 atoms): 2,201 s on 16 vCPUs (AMD EPYC).", "a search of the pair's configurations, in all-electron Hartree–Fock in PySCF (2 atoms): 53 s on 16 vCPUs (AMD EPYC).", "all-electron r²SCAN single points without spin in PySCF, of the pair and its atoms (2 atoms): 51 s on 16 vCPUs (Intel Xeon)."]}